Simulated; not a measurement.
{"formula": "IrZn7", "space_group": "Fm-3m", "property": "plasma frequency and Fermi velocity", "method": {"name": "r²SCAN", "program": "The DFT code and BoltzTraP2 26.3.1", "known_error": "In our tests on 28 metals, its plasma frequencies missed the measured ones by 13% in the median and were mostly too high, most of all in the magnets Fe and FeSn, at 1.7 and 2.6 times the measured."}, "notes": ["BoltzTraP2 interpolated the bands from 72 irreducible k-points. The sums over the Fermi surface are at 300 K, without spin–orbit coupling. The plasma frequency is Drude's, unscreened. All electrons are taken to have one mean free path λ, which isn't calculated. Correlations that make electrons heavier are left out."], "values": {"plasma_frequency_eV": 6.28, "rms_fermi_velocity_1e5_m_per_s": 7.36, "resistivity_times_mean_free_path_1e-16_ohm_m2": 10.1}, "structure": {"cell": {"a": 7.607}, "sites": [["Ir", "4a", 0, 0, 0], ["Zn", "4b", 0.5, 0.5, 0.5], ["Zn", "24d", 0, 0.25, 0.25]], "relaxed_in": "r²SCAN", "starting_structure": "a calculated one from the Alexandria database"}, "ground_state": {"method": "r²SCAN", "program": "dft", "energy_above_hull_meV_per_atom": 74, "magnetic_order": "none"}, "notes_on_the_results": {"notes": ["On their own k-mesh, these sums have 0.38 states per eV and atom at the Fermi level."]}, "run_times": {"this_property": ["r²SCAN single point with band energies, 2 runs (8 atoms, 432 k-points): 7 s (bands at 35 k-points) and 11 s (bands at 72 k-points) on 4 vCPUs (AMD EPYC).", "r²SCAN single point with band energies (8 atoms, 432 k-points, bands at 320 k-points): 9 s on 16 vCPUs (AMD EPYC).", "BoltzTraP2, band interpolation and Boltzmann transport, 2 runs (8 atoms, 4 bands): 8 s (72 irreducible k-points) and 9 s (35 irreducible k-points) on 4 vCPUs (AMD EPYC).", "Together these used 4.7 vCPU-minutes."]}}